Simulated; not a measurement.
{"material": "amorphous Si₅₀Mg₂₅Y₂₅ oxynitride with 7% N", "family": "silicate, aluminate and oxynitride glasses", "design": {"Al": 0, "Mg": 25, "Sr": 0, "La": 0, "Y": 25, "Sc": 0, "Ta": 0, "Ti": 0, "nitrogen": 7}, "nominal_atomic_percent": {"Si": 19.45, "Mg": 9.73, "Y": 9.73, "O": 56.81, "N": 4.28}, "method": "A learned potential (a NEP fitted to r²SCAN) cooled 16 melts of about 401 atoms from 3871 K at 7 K/ps in LAMMPS. Anions were kept from pairing in the melts, and any percentage of N in the name is of the anions. The densities and neighbours are the potential's, at 300 K, over the 16 that stayed amorphous. The mean coordination counts the anions around a cation, which lie within 2.7 Å of Mg, 2.1 Å of Si and 3 Å of Y, or 0.1 Å more for nitrogen. The neighbours are counted in the same way. The rest are means over small cells, which the potential quenched faster. r²SCAN in the DFT code relaxed the atoms without spin, in a cell whose volume the potential had set, and HSE06 was run on the result. A gap lies between a cell's highest filled and lowest empty levels at Γ, so tail and defect states count. The formation energy is from the elements' crystals and O₂ and N₂ molecules, with no correction. The quench is many orders of magnitude faster than any real melt's, and the glass has no hydrogen or pores, so a deposited film may be denser or lighter. This composition may crystallise, unmix or lose nitrogen when it is really melted.", "check_against_measurements": {"summary": "This method's density was compared with 56 measurements on bulk silicate, aluminate and oxynitride glasses, of which 23 were new after the potential's last refit. It was 4% low on average and 11% low at worst, in the only glass with Ta, and a change between two glasses was off by 3.7% (root mean square). Only one glass had Ti, and every one with nitrogen also had Mg, Sr, Sc, Y or La. The number density is the same quantity over the known mean mass, so it has the same errors. No deposited film was compared, and nor was any gap, formation energy or coordination number.", "properties": {"density": {"bar": "met", "least_change_taken_as_resolved": "8%"}, "number density": {"bar": "met", "least_change_taken_as_resolved": "8%"}}}, "density_g_per_cm3": {"mean": 3.349, "standard_error": 0.012}, "atoms_per_nm3": {"mean": 77.097, "standard_error": 0.291}, "mean_coordination": {"mean": 4.868, "standard_error": 0.012}, "formation_energy_ev_per_atom": {"mean": -3.006, "standard_error": 0.01}, "r2scan_gap_ev": {"mean": 4.039, "standard_error": 0.107}, "hse06_gap_ev": {"mean": 4.981, "standard_error": 0.124}, "each_glass_density_g_per_cm3": [3.329, 3.408, 3.358, 3.321, 3.35, 3.429, 3.401, 3.341, 3.298, 3.316, 3.406, 3.391, 3.343, 3.34, 3.234, 3.32], "neighbours": {"Mg": {"O": {"number": 4.636, "distance_angstrom": 2.085}, "N": {"number": 0.224, "distance_angstrom": 2.209}}, "Si": {"O": {"number": 3.518, "distance_angstrom": 1.641}, "N": {"number": 0.484, "distance_angstrom": 1.711}}, "Y": {"O": {"number": 6.262, "distance_angstrom": 2.373}, "N": {"number": 0.348, "distance_angstrom": 2.51}}}, "small_cells": {"asked": 6, "relaxed": 6, "with_hse06": 6, "whose_relaxation_ended_early": 0, "with_crystalline_order": 0}, "run_times": ["a learned potential's quench at 7 K/ps in LAMMPS, 4 melts to a run, 4 runs (401 atoms): 3,896 to 3,975 s each on 4 vCPUs (AMD EPYC).", "a learned potential's quench of 6 small cells in LAMMPS (82 atoms): 358 s on 4 vCPUs (AMD EPYC).", "r²SCAN relaxation, 6 runs (80 to 82 atoms): 26 to 46 s each on 16 vCPUs (AMD EPYC, Intel Xeon).", "r²SCAN single point, 6 runs (80 to 82 atoms): 5 to 10 s each on 16 vCPUs (AMD EPYC, Intel Xeon).", "HSE06 single point, 6 runs (80 to 82 atoms): 12 to 27 s each on 16 vCPUs (AMD EPYC, Intel Xeon)."]}